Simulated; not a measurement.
{"series": "On CuCl₂(001), one Cu atom takes one HCOO after another", "what_changes": "their number", "about": "These values are gathered from the members' own records, and the series may have further members that aren't given here. A pair of members is compared in the methods that have both. The methods disagree on it if two put it in opposite orders, each by more than any stated margin, and it's otherwise too close to tell if one is within that margin. Signs are counted likewise. A percentage is null where the mean size is within the margin. Agreement between methods doesn't show that they're right.", "quantities": [{"quantity": "the energy to take up the last ligand from its acid, in eV", "methods_and_checks": ["A model of a step in thermal atomic layer etching. Materials and reagents are varied systematically, so this pair needn't be a known or workable etch. Each value is the energy of its equation's right side less the left, so a large positive one is a very unfavourable step. What isn't in square brackets is a gas. Each gas is the one written molecule, though some would condense or form dimers, as those of Al and Ga do strongly. Plane-wave PAW DFT, with no zero-point terms. Learned potentials proposed the structures, r²SCAN+rVV10 converged them, and any other method is a single point on those. RPBE has no dispersion term, so can put a state that dispersion binds, as it does a large adsorbed molecule, far too high. This sort missed our check against the temperatures at which chlorosilanes and TiCl₄ begin to etch fluoride powders, which tests only an order. Over 17 cases, the energy of an atom's whole removal from one flat face in r²SCAN+rVV10 put 28 of 38 like pairs (74%) in the measured order, where the mark was 75% and chance gives 50%. Those cases rest on seven slabs, and no other ligand or sort of surface was tested. With two or more ligands on the atom, one search alone can miss a far lower form. "], "members": [{"member": "1", "note": "[surface] + HCOOH → [Cu with 1 HCOO] + HCl. RPBE and rev-vdW-DF2 are less sure here.", "r²SCAN+rVV10": 0.63, "HSE06-D3(BJ)": 0.74, "rev-vdW-DF2": 0.62, "RPBE": 0.75}, {"member": "2", "note": "[Cu with 1 HCOO] + HCOOH → [Cu with 2 HCOO] + HCl. By a learned potential, the surface with 2 HCOO on its Cu atom and 2 Cl fewer is metastable by about 2.3 eV. RPBE and rev-vdW-DF2 are less sure here.", "r²SCAN+rVV10": 0.45, "HSE06-D3(BJ)": 0.61, "rev-vdW-DF2": 0.61, "RPBE": 0.93}], "agreement": {"margin": 0.03, "all methods but RPBE": {"on_each_member's_sign": {"agree": 2, "disagree": 0}, "on_each_pair's_order": {"agree": 0, "disagree": 0, "too_close_to_tell": 1}}, "all methods": {"on_each_member's_sign": {"agree": 2, "disagree": 0}, "on_each_pair's_order": {"agree": 0, "disagree": 1}}, "HSE06-D3(BJ) against r²SCAN+rVV10": {"on_each_member's_sign": {"agree": 2, "disagree": 0}, "on_each_pair's_order": {"agree": 1, "disagree": 0}, "mean_difference": 0.135, "mean_absolute_difference_as_percent_of_the_mean_size": 25.0, "mean_absolute_difference_in_changes_between_members_as_percent_of_their_mean_size": 27.8}, "rev-vdW-DF2 against r²SCAN+rVV10": {"on_each_member's_sign": {"agree": 2, "disagree": 0}, "on_each_pair's_order": {"agree": 0, "disagree": 0, "too_close_to_tell": 1}, "mean_difference": 0.075, "mean_absolute_difference_as_percent_of_the_mean_size": 15.7, "mean_absolute_difference_in_changes_between_members_as_percent_of_their_mean_size": 94.4}, "RPBE against r²SCAN+rVV10": {"on_each_member's_sign": {"agree": 2, "disagree": 0}, "on_each_pair's_order": {"agree": 0, "disagree": 1}, "mean_difference": 0.3, "mean_absolute_difference_as_percent_of_the_mean_size": 55.6, "mean_absolute_difference_in_changes_between_members_as_percent_of_their_mean_size": 200.0}}}, {"quantity": "the energy for the atom to leave with its ligands, in eV", "methods_and_checks": ["A model of a step in thermal atomic layer etching. Materials and reagents are varied systematically, so this pair needn't be a known or workable etch. Each value is the energy of its equation's right side less the left, so a large positive one is a very unfavourable step. What isn't in square brackets is a gas. Each gas is the one written molecule, though some would condense or form dimers, as those of Al and Ga do strongly. Plane-wave PAW DFT, with no zero-point terms. Learned potentials proposed the structures, r²SCAN+rVV10 converged them, and any other method is a single point on those. RPBE has no dispersion term, so can put a state that dispersion binds, as it does a large adsorbed molecule, far too high. This sort missed our check against the temperatures at which chlorosilanes and TiCl₄ begin to etch fluoride powders, which tests only an order. Over 17 cases, the energy of an atom's whole removal from one flat face in r²SCAN+rVV10 put 28 of 38 like pairs (74%) in the measured order, where the mark was 75% and chance gives 50%. Those cases rest on seven slabs, and no other ligand or sort of surface was tested. With two or more ligands on the atom, one search alone can miss a far lower form. "], "members": [{"member": "1", "note": "[Cu with 1 HCOO] → [vacancy] + CuCl(HCOO). HSE06-D3(BJ), RPBE and rev-vdW-DF2 are less sure here.", "r²SCAN+rVV10": 2.99, "HSE06-D3(BJ)": 3.05, "rev-vdW-DF2": 2.38, "RPBE": 0.78}, {"member": "2", "note": "[Cu with 2 HCOO] → [vacancy] + Cu(HCOO)₂. By a learned potential, the surface with 2 HCOO on its Cu atom and 2 Cl fewer is metastable by about 2.3 eV. HSE06-D3(BJ), RPBE and rev-vdW-DF2 are less sure here.", "r²SCAN+rVV10": 2.63, "HSE06-D3(BJ)": 2.59, "rev-vdW-DF2": 1.98, "RPBE": 0.15}], "agreement": {"margin": 0.03, "all methods but RPBE": {"on_each_member's_sign": {"agree": 2, "disagree": 0}, "on_each_pair's_order": {"agree": 1, "disagree": 0}}, "all methods": {"on_each_member's_sign": {"agree": 2, "disagree": 0}, "on_each_pair's_order": {"agree": 1, "disagree": 0}}, "HSE06-D3(BJ) against r²SCAN+rVV10": {"on_each_member's_sign": {"agree": 2, "disagree": 0}, "on_each_pair's_order": {"agree": 1, "disagree": 0}, "mean_difference": 0.01, "mean_absolute_difference_as_percent_of_the_mean_size": 1.8, "mean_absolute_difference_in_changes_between_members_as_percent_of_their_mean_size": 27.8}, "rev-vdW-DF2 against r²SCAN+rVV10": {"on_each_member's_sign": {"agree": 2, "disagree": 0}, "on_each_pair's_order": {"agree": 1, "disagree": 0}, "mean_difference": -0.63, "mean_absolute_difference_as_percent_of_the_mean_size": 22.4, "mean_absolute_difference_in_changes_between_members_as_percent_of_their_mean_size": 11.1}, "RPBE against r²SCAN+rVV10": {"on_each_member's_sign": {"agree": 2, "disagree": 0}, "on_each_pair's_order": {"agree": 1, "disagree": 0}, "mean_difference": -2.34, "mean_absolute_difference_as_percent_of_the_mean_size": 83.5, "mean_absolute_difference_in_changes_between_members_as_percent_of_their_mean_size": 75.0}}}, {"quantity": "the energy of the whole removal from this site, in eV", "methods_and_checks": ["A model of a step in thermal atomic layer etching. Materials and reagents are varied systematically, so this pair needn't be a known or workable etch. Each value is the energy of its equation's right side less the left, so a large positive one is a very unfavourable step. What isn't in square brackets is a gas. Each gas is the one written molecule, though some would condense or form dimers, as those of Al and Ga do strongly. Plane-wave PAW DFT, with no zero-point terms. Learned potentials proposed the structures, r²SCAN+rVV10 converged them, and any other method is a single point on those. RPBE has no dispersion term, so can put a state that dispersion binds, as it does a large adsorbed molecule, far too high. This sort missed our check against the temperatures at which chlorosilanes and TiCl₄ begin to etch fluoride powders, which tests only an order. Over 17 cases, the energy of an atom's whole removal from one flat face in r²SCAN+rVV10 put 28 of 38 like pairs (74%) in the measured order, where the mark was 75% and chance gives 50%. Those cases rest on seven slabs, and no other ligand or sort of surface was tested. With two or more ligands on the atom, one search alone can miss a far lower form. "], "members": [{"member": "1", "note": "[surface] + HCOOH → [vacancy] + CuCl(HCOO) + HCl. HSE06-D3(BJ), RPBE and rev-vdW-DF2 are less sure here.", "r²SCAN+rVV10": 3.62, "HSE06-D3(BJ)": 3.79, "rev-vdW-DF2": 2.99, "RPBE": 1.54}, {"member": "2", "note": "[surface] + 2 HCOOH → [vacancy] + Cu(HCOO)₂ + 2 HCl. HSE06-D3(BJ), RPBE and rev-vdW-DF2 are less sure here.", "r²SCAN+rVV10": 3.72, "HSE06-D3(BJ)": 3.94, "rev-vdW-DF2": 3.21, "RPBE": 1.84}], "agreement": {"margin": 0.03, "all methods but RPBE": {"on_each_member's_sign": {"agree": 2, "disagree": 0}, "on_each_pair's_order": {"agree": 1, "disagree": 0}}, "all methods": {"on_each_member's_sign": {"agree": 2, "disagree": 0}, "on_each_pair's_order": {"agree": 1, "disagree": 0}}, "HSE06-D3(BJ) against r²SCAN+rVV10": {"on_each_member's_sign": {"agree": 2, "disagree": 0}, "on_each_pair's_order": {"agree": 1, "disagree": 0}, "mean_difference": 0.195, "mean_absolute_difference_as_percent_of_the_mean_size": 5.3, "mean_absolute_difference_in_changes_between_members_as_percent_of_their_mean_size": 50.0}, "rev-vdW-DF2 against r²SCAN+rVV10": {"on_each_member's_sign": {"agree": 2, "disagree": 0}, "on_each_pair's_order": {"agree": 1, "disagree": 0}, "mean_difference": -0.57, "mean_absolute_difference_as_percent_of_the_mean_size": 15.5, "mean_absolute_difference_in_changes_between_members_as_percent_of_their_mean_size": 120.0}, "RPBE against r²SCAN+rVV10": {"on_each_member's_sign": {"agree": 2, "disagree": 0}, "on_each_pair's_order": {"agree": 1, "disagree": 0}, "mean_difference": -1.98, "mean_absolute_difference_as_percent_of_the_mean_size": 54.0, "mean_absolute_difference_in_changes_between_members_as_percent_of_their_mean_size": 200.0}}}, {"quantity": "the energy of the whole removal from the bulk crystal, in eV", "methods_and_checks": ["A model of a step in thermal atomic layer etching. Materials and reagents are varied systematically, so this pair needn't be a known or workable etch. Each value is the energy of its equation's right side less the left, so a large positive one is a very unfavourable step. What isn't in square brackets is a gas. Each gas is the one written molecule, though some would condense or form dimers, as those of Al and Ga do strongly. Plane-wave PAW DFT, with no zero-point terms. Learned potentials proposed the structures, r²SCAN+rVV10 converged them, and any other method is a single point on those. RPBE has no dispersion term, so can put a state that dispersion binds, as it does a large adsorbed molecule, far too high. This sort missed our check against the temperatures at which chlorosilanes and TiCl₄ begin to etch fluoride powders, which tests only an order. Over 17 cases, the energy of an atom's whole removal from one flat face in r²SCAN+rVV10 put 28 of 38 like pairs (74%) in the measured order, where the mark was 75% and chance gives 50%. Those cases rest on seven slabs, and no other ligand or sort of surface was tested. With two or more ligands on the atom, one search alone can miss a far lower form. "], "members": [{"member": "1", "note": "[Cu's share of the crystal] + HCOOH → CuCl(HCOO) + HCl.", "r²SCAN+rVV10": 2.07, "HSE06-D3(BJ)": 2.2, "rev-vdW-DF2": 1.77, "RPBE": 0.81}, {"member": "2", "note": "[Cu's share of the crystal] + 2 HCOOH → Cu(HCOO)₂ + 2 HCl.", "r²SCAN+rVV10": 2.16, "HSE06-D3(BJ)": 2.34, "rev-vdW-DF2": 1.98, "RPBE": 1.12}], "agreement": {"margin": 0.03, "all methods but RPBE": {"on_each_member's_sign": {"agree": 2, "disagree": 0}, "on_each_pair's_order": {"agree": 1, "disagree": 0}}, "all methods": {"on_each_member's_sign": {"agree": 2, "disagree": 0}, "on_each_pair's_order": {"agree": 1, "disagree": 0}}, "HSE06-D3(BJ) against r²SCAN+rVV10": {"on_each_member's_sign": {"agree": 2, "disagree": 0}, "on_each_pair's_order": {"agree": 1, "disagree": 0}, "mean_difference": 0.155, "mean_absolute_difference_as_percent_of_the_mean_size": 7.3, "mean_absolute_difference_in_changes_between_members_as_percent_of_their_mean_size": 55.6}, "rev-vdW-DF2 against r²SCAN+rVV10": {"on_each_member's_sign": {"agree": 2, "disagree": 0}, "on_each_pair's_order": {"agree": 1, "disagree": 0}, "mean_difference": -0.24, "mean_absolute_difference_as_percent_of_the_mean_size": 11.3, "mean_absolute_difference_in_changes_between_members_as_percent_of_their_mean_size": 133.3}, "RPBE against r²SCAN+rVV10": {"on_each_member's_sign": {"agree": 2, "disagree": 0}, "on_each_pair's_order": {"agree": 1, "disagree": 0}, "mean_difference": -1.15, "mean_absolute_difference_as_percent_of_the_mean_size": 54.4, "mean_absolute_difference_in_changes_between_members_as_percent_of_their_mean_size": 244.4}}}]}